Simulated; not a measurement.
{"formula": "Fr2EuCl4", "space_group": "I4/mmm", "property": "electric field gradients and quadrupole couplings", "method": {"name": "r²SCAN+rVV10", "program": "dft", "known_error": "In our tests on 74 crystals, none a known magnet or with a U, 83 quadrupole couplings lay typically 10% from the measured ones, but small ones can be far off, and in four salts with nearly degenerate d orbitals Fe's Mössbauer splittings were mostly 1.6 to 3 times too large."}, "notes": ["The gradients are for atoms at rest. Vzz is the tensor's principal value of largest size. A coupling is the size of eQVzz/h, for the isotope's tabulated quadrupole moment Q (Stone, IAEA, INDC(NDS)-0833, 2021). A site's number counts its element's sites in the structure's order.", "Spin–orbit coupling is left out, which can move the gradients at and beside Eu. In our tests it moved some heavy elements' by next to nothing, and Bi's in Bi₂Se₃ by over half.", "We haven't compared a gradient at Eu with measurement, so the known error doesn't cover it.", "We haven't compared a gradient at Fr with measurement, so the known error doesn't cover it.", "The gradients are those of the magnetic state, whose order, uneven filling of the orbitals or slight distortion can give a site a gradient or an asymmetry that the structure's symmetry forbids. Where it makes a site's atoms differ, the largest is given. An NQR line leaves out the hyperfine field of that order, which would split it.", "The remaining notes are on the crystal's structure and ground state.", "Nearly all the compounds of Fr from which the hull is built are copies of like elements' compounds, so a missing competing phase is likelier than usual.", "r²SCAN can make the volume of a compound of divalent Eu 5% too small.", "r²SCAN puts europium's filled 4f states too high, so the real gap may be much wider than r²SCAN's.", "With spin–orbit coupling a gap in r²SCAN+rVV10 is usually too narrow, so it needn't be nearer the real one than the gap without.", "r²SCAN+rVV10 can choose the wrong magnetic order, or give one to a crystal that really has none."], "caution": "The crystal's structure or ground state is in some doubt; see the notes after the results.", "values": {"sites": {"Fr": {"Vzz_1e21_V_per_m2": -6.81, "asymmetry": 0.0}, "Eu": {"Vzz_1e21_V_per_m2": -1.51, "asymmetry": 0.0, "isotope": "151Eu", "quadrupole_coupling_size_MHz": 33.0, "highest_NQR_line_MHz": 9.9}, "Cl1": {"Vzz_1e21_V_per_m2": 1.35, "asymmetry": 0.78, "Vzz_axis": "at right angles to c (towards a neighbouring Eu)", "isotope": "35Cl", "quadrupole_coupling_size_MHz": 2.66, "highest_NQR_line_MHz": 1.46}, "Cl2": {"Vzz_1e21_V_per_m2": 0.48, "asymmetry": 0.0, "Vzz_axis": "along c (towards a neighbouring Eu)", "isotope": "35Cl", "quadrupole_coupling_size_MHz": 0.944, "highest_NQR_line_MHz": 0.472}}}, "structure": {"cell": {"a": 5.551, "c": 17.573}, "sites": [["Fr", "4e", 0, 0, 0.3578], ["Eu", "2a", 0, 0, 0], ["Cl", "4c", 0, 0.5, 0], ["Cl", "4e", 0, 0, 0.1612]], "relaxed_in": "r²SCAN+rVV10", "starting_structure": "a guess, made by putting other elements into another crystal's structure, with its cell estimated from like compounds, by learned potentials and a fit to DFT's volumes"}, "ground_state": {"method": "r²SCAN+rVV10", "program": "dft", "energy_above_hull_meV_per_atom": 17, "magnetic_order": "ferromagnetic", "kind_of_order_is_decided_in_this_method": false}, "notes_on_the_results": {"notes": ["By Löwdin's projections, Cl1's p orbital along the axis of Vzz holds 1.80 electrons, and the two across it 1.88 each on average; Cl2's p orbital along the axis of Vzz holds 1.87 electrons, and the two across it 1.91 each on average. These counts move charge from anions to cations, so they compare only between sites with like neighbours, and to about 0.03 electron. In our tests an imbalance of under 0.2 electron followed the gradient poorly.", "The remaining notes are on the crystal's structure and ground state.", "The magnetic order is undecided, since the lowest states are too close to rank with confidence."]}, "run_times": {"this_property": ["r²SCAN+rVV10 single point with electric field gradients (7 atoms, 200 k-points, spin-polarised): 1.7 min on 4 vCPUs (Intel Xeon).", "r²SCAN+rVV10 single point (7 atoms, 200 k-points, spin-polarised): 1.9 min on 4 vCPUs (Intel Xeon).", "Together these used 14 vCPU-minutes."]}}